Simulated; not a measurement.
{"formula": "Zn2InPN4", "space_group": "Pmn2_1", "property": "band gap under pressure", "method": {"name": "r²SCAN, from cells of slightly less and more volume with the shape and atoms relaxed, at 0 K", "program": "dft", "known_error": "In our tests of r²SCAN on nine mostly stiff crystals without moments, the gap's dE/d ln V was on average 1.0 eV from the measured one and its dE/dP 7 meV per GPa, though a soft crystal's error per GPa can be many times that."}, "notes": ["The remaining notes are on the crystal's structure and ground state.", "The gap in r²SCAN is typically 20 to 30% too narrow, by our tests."], "values": {"gap_slope_with_pressure_meV_per_GPa": 31.4, "gap_slope_with_log_volume_eV": -5.65, "least_direct_gap_slope_with_log_volume_eV": -5.65, "hydrostatic_bulk_modulus_GPa": 180}, "structure": {"cell": {"a": 6.389, "b": 5.513, "c": 5.226}, "sites": [["Zn", "4b", 0.2477, 0.1693, 0], ["In", "2a", 0, 0.3477, 0.4984], ["P", "2a", 0, 0.6806, 0.0013], ["N", "2a", 0, 0.3912, 0.91], ["N", "2a", 0, 0.6959, 0.3167], ["N", "4b", 0.2096, 0.8222, 0.8864]], "relaxed_in": "r²SCAN", "starting_structure": "a calculated one from the Alexandria database"}, "ground_state": {"method": "r²SCAN", "program": "dft", "energy_above_hull_meV_per_atom": 0, "band_gap_eV": 1.85, "magnetic_order": "none"}, "notes_on_the_results": {"notes": ["With 2% less and more volume (steps of 0.02 in ln V), and the shape and atoms relaxed, the pressure changes by +3.77 and −3.44 GPa, which is a bulk modulus of 180 GPa. Each 1% of volume changes a by 0.31%, b by 0.38% and c by 0.31%.", "The r²SCAN gap changes by +113 meV when squeezed and by −113 meV when stretched, so dE/d ln V is −5.65 eV and dE/dP is 31.4 meV per GPa.", "The gap stays direct, so the least direct gap has nearly the same slope."]}, "run_times": {"this_property": ["r²SCAN relaxation in a fixed cell, 6 runs (16 atoms, 200 k-points): from 15 s (3 steps) to 55 s (5 steps) on 16 vCPUs, summing to 3.5 min.", "r²SCAN single point with band energies, 3 runs (16 atoms, bands at 42 k-points): from 12 s (54 k-points) to 13 s (48 k-points) on 4 vCPUs (AMD EPYC), summing to 38 s.", "Together these used 59 vCPU-minutes."]}}